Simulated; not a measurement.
{"formula": "Ba2SrSn2O7", "space_group": "I4/mmm", "property": "large polarons", "method": {"name": "r²SCAN, by Fröhlich's model and Feynman's solution of it, from the band masses, the Born charges and the vibrations at Γ", "program": "dft", "known_error": "In our tests on six simple semiconductors and halides, the electrons' coupling lay within 20% of the value that follows from measurements in five (listed by Devreese, arXiv:cond-mat/0004497) and was half of it in CuCl (whose measured phonon we took from memory), and holes, edges of d or f bands and compounds of Pb, Bi or Po weren't tested."}, "notes": ["Spin–orbit coupling is left out. Where an edge is made of the levels of Sn, other than s levels, it can change that carrier's mass severalfold, and the other values change with the mass.", "Masses are in electron masses, at the polar phonons' energy from each band edge, and α is the Fröhlich coupling. The model leaves out short-range forces, which can trap a carrier whatever its α.", "Here k is in the reciprocal vectors of the cell that is given.", "The remaining notes are on the crystal's structure and ground state.", "The gap in r²SCAN is typically 20 to 30% too narrow, by our tests."], "structure": {"cell": {"a": 4.114, "c": 21.417}, "sites": [["Ba", "4e", 0, 0, 0.1844], ["Sr", "2a", 0, 0, 0], ["Sn", "4e", 0, 0, 0.4052], ["O", "2b", 0, 0, 0.5], ["O", "4e", 0, 0, 0.3087], ["O", "8g", 0, 0.5, 0.0921]], "relaxed_in": "r²SCAN", "starting_structure": "a calculated one, made by putting other elements into a structure from the Materials Project or the Crystallography Open Database and relaxing it with the learned potential PET-OMat"}, "values": {"electron_frohlich_coupling": 2.2, "electron_polaron_binding_meV": 113, "electron_polaron_mass_m_e": 0.58, "hole_frohlich_coupling": null, "hole_polaron_binding_meV": null, "hole_polaron_mass_m_e": null, "mean_longitudinal_polar_phonon_meV": 50}, "ground_state": {"method": "r²SCAN", "program": "dft", "energy_above_hull_meV_per_atom": 15, "magnetic_order": "none"}, "notes_on_the_results": {"notes": ["ε∞ is 3.96 and ε₀ is 24.1, and 1/ε∞ − 1/ε₀, as a mean over directions, is 0.210. The longitudinal polar modes that screen most lie between 19 and 89 meV. One mean stands for them only roughly.", "Electrons, at Γ: the conductivity mass is 0.37, and α uses ⟨√m⟩² = 0.37. Summed over the polar modes, α is 2.20, and with a mean phonon of 50 meV the length √(ħ/2mω) is 14.3 Å. The polaron is bound by 113 meV, and its mass is 0.58.", "Holes, at the zone-boundary point k = (0.5, 0.5, 0): the conductivity mass is 3.1, and α uses ⟨√m⟩² = 2.8. Summed over the polar modes, α is 6.18, and with a mean phonon of 49 meV the length √(ħ/2mω) is 5.2 Å. The polaron is bound by 343 meV, and its mass is 47. With the band's anisotropy, the coupling adds to the polaron's mass, to first order, as α = 8.62 would in a round band. By direction and band, the masses run from about 0.84 to 11 or more, so one mass stands for them only roughly. The polaron's binding and mass are unsure, since so strongly coupled a carrier may well trap itself and hop, which a large polaron's model doesn't describe. Many carriers would lie further from the edge than the band was followed, so the conductivity mass and the polaron's mass are rough. None of these numbers for the holes counts as a value, since in r²SCAN another valley at a point near k = (0.43, 0, 1), or a flat stretch of the band, lies within 0.05 eV of their edge, and the model leaves that out.", "Each band within 0.12 eV of an edge is calculated out to 0.4 Å⁻¹ from it, and interpolated smoothly between the calculated directions. The conductivity mass is from the carriers' mean squared speed in those bands, by Boltzmann's weights. Their kT is set to two fifths of the phonons' energy, so that a parabolic band's current would be carried at that energy.", "For the coupling and the range of masses, a band is taken as a parabola in each direction, which understates α and the polaron's mass where it flattens further out. Where it doesn't reach the phonons' energy, the parabola is fitted where it comes nearest to that, and is rough. In the coupling, a split-off band counts by its Boltzmann factor at 300 K, or is left out if it's over 0.04 eV away and flat in some direction. A polaron's mass is the conductivity mass times the factor that Feynman's whole solution gives for the ellipsoid that best fits its band."]}, "run_times": {"this_property": ["r²SCAN DFPT Γ-point phonons, permittivity and Born charges with their ground state (12 atoms, 64 k-points, further k-points of its own for the field's response): 25 s on 16 vCPUs (AMD EPYC).", "r²SCAN single point with band energies, 4 runs (12 atoms, 64 k-points): from 8 s (bands at 17 k-points) to 14 s (bands at 49 k-points) on 4 vCPUs (AMD EPYC), summing to 42 s.", "r²SCAN single point with band energies (12 atoms, 64 k-points, bands at 17 k-points): 19 s on 4 vCPUs (Intel Xeon).", "Together these used 11 vCPU-minutes."]}}